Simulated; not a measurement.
{"title": "Co-reactant's ligand exchange, on β-Si₃N₄(0001) with 6.0 NH₂ and 6.0 NH per nm²: first SiH₂(NEt₂)₂ binds at N–H and loses NEt₂ as HNEt₂; then NH₃ replaces the grafted group's NEt₂ with NH₂, releasing HNEt₂; and in this step NH₃ replaces the grafted group's H with NH₂, releasing H₂", "sort": "co-reactant's ligand exchange", "process": "Steps of this sort occur in a co-reactant's half-cycle of atomic layer deposition. These molecules and this surface are one of many combinations that were calculated for comparison, and need not be a working process.", "equation": "N–SiH₂(NH₂)* + NH₃ → N–SiH(NH₂)₂* + H₂", "notation": "A star marks what is bound to the surface. The atoms before a grafted atom count the surface's hydrogens that its ligands have taken, and it may be bonded to more. NEt₂ is diethylamido.", "surface": "β-Si₃N₄(0001) with 6.0 NH₂ and 6.0 NH per nm², carrying the product of N–H* + SiH₂(NEt₂)₂ → N–SiH₂(NEt₂)* + HNEt₂, and then of N–SiH₂(NEt₂)* + NH₃ → N–SiH₂(NH₂)* + HNEt₂. Its Si atom is bonded to one NH of the face's own", "molecules": ["SiH₂(NEt₂)₂, bis(diethylamino)silane (BDEAS)", "NH₃, ammonia", "H₂, hydrogen"], "method": {"slab": "The slab was cut from the bulk crystal, with five atomic planes. Its lowest layers are held at the bulk's places, and their cut bonds are capped with H. Its top was annealed with the learned potential PET-MAD-S 1.6, and r²SCAN+rVV10 then chose among several forms. The cell has r²SCAN+rVV10's own lattice constants. The crystal's own narrow channels run straight through the slab, to its held back. For this record DFT relaxed all but the 60 held atoms of the slab's 164 (Si₄₆N₇₀H₄₈), in a periodic cell of 13.16 by 13.16 Å at 120° (1.50 nm²) that is 25 Å high. Any DFT that went into making the slab beforehand, as for its lattice constants, was done in our DFT code, another plane-wave PAW code.", "dft": "Plane-wave PAW DFT in VASP 6.6.1, with a cutoff of 500 eV, the Γ point alone, Gaussian smearing of 0.01 eV and a dipole correction. Each gas is one molecule in a box, at the same cutoff. The PAW datasets are VASP's H_GW, N_GW_new and Si, whose projectors are applied in real space on slabs. Structures were converged on r²SCAN+rVV10's own forces, to 0.03 eV/Å unless a doubt says otherwise, by our optimiser, in which a learned potential only chooses the next point. Each energy is then a single point from a fresh start, with its total moment held at a whole number. Where a closed shell on a slab had orbitals that polarise easily, or a narrow gap, a start with opposed moments was tried too, and a triplet if that won, if the gap was narrow or, in r²SCAN+rVV10, if one atom had filled and empty levels close together. A molecule with a small gap was tried at other total moments. Other methods began from r²SCAN+rVV10's moments, and on a slab kept an open shell's total. The lowest state is given, and that search can miss a lower one. The values in HSE06-D3(BJ), rev-vdW-DF2 and RPBE are such single points on r²SCAN+rVV10's structures, and not those methods' own minima or saddles. RPBE has no dispersion term, so can put a state that dispersion binds, as it does a large adsorbed molecule, far too high. Short launches in RPBE start each run, seed its spins, and print the charges of r²SCAN+rVV10's orbitals, which they then hold still. Their energies and forces, of which VASP can warn, aren't used.", "search": "Paths were searched with the potential PET-MAD (PET-MAD-S 1.6, learned from r²SCAN without spin), with D3(BJ) added. From 8 choices of reacting atoms it relaxed 207 poses with the bonds half made, tried to climb from 35 of them to saddles, and drove the bonds from 20 other starts, and found 45 paths, repeats included. The choices were of these sorts: at the grafted Si, with the molecule's hydrogen going straight to the H; at the grafted Si, with the molecule's proton passed on by an NH₂ bonded to one Si; at the grafted Si, with the molecule's proton passed on by an NH bonded to two Si. A second learned potential made 169 further searches for saddles and relaxed 200 poses of the adsorbed gas. 9 of the lowest paths were then tried in DFT. The record gives one that runs downhill from the gas if there is one, and otherwise the lowest, preferring those without side reactions. Each saddle has a negative curvature in DFT, and was followed down on both sides. A lower path, or another reaction altogether, may exist. Any barrier between the gas and the path's start wasn't searched for in DFT.", "clusters": "A value “on a cluster” is the slab's in HSE06-D3(BJ), plus the named method's less HSE06-D3(BJ)'s on H14N4Si2, which is cut from each structure around the reacting atoms, with H on its 4 cut bonds. A gas is its own cluster. Those runs are PySCF's, all-electron and scalar-relativistic (X2C), with density fitting and no counterpoise correction. The functionals are in x2c-TZVPPall with added diffuse functions, and the VV10 and rVV10 terms are evaluated on densities that were converged without them. CCSD(T) is on restricted Hartree–Fock orbitals in x2c-TZVPPall, with a frozen core, and without the empty natural orbitals that MP2 and HSE06 hardly fill. MP2 adds those orbitals and the step to x2c-QZVPPall with diffuse functions, without extrapolating. Whatever the cluster leaves out, such as most of a molecule's binding by dispersion, stays the hybrid's. As a test of the cut, the change from r²SCAN+rVV10 to HSE06-D3(BJ) in the barrier differs by 0.03 eV between cluster and slab, or 2% of that value. In six other cases, ωB97M-V's values on a cluster lay a mean 0.07 eV (6%) from its values on the whole slab in our DFT code, mostly binding more, and 0.19 eV (25%) for one adsorption.", "zero_point_terms": "They are harmonic, from the vibrations of 16 atoms at and around the reacting bonds, with all the others held. Each is for r²SCAN+rVV10's own states, and needn't suit a method whose value is between others. DFT's are from central differences of 0.03 Å, which soften the turning of an X–H, so that a free H₂'s or HF's reads up to about 200i cm⁻¹. "}, "known_errors": ["This sort of step missed our check against measurements. Against 4 measured apparent activation energies, of silanes with silica's OH and of water with Al–CH₃, with zero-point terms added, r²SCAN+rVV10 was off by 0.27 eV on average (31% of their mean size), and too low in 2. On the same structures the error was 0.26 eV (30%) in HSE06-D3(BJ), 0.28 eV (33%) in rev-vdW-DF2, 0.48 eV (56%) in RPBE. Of 5 differences over 0.3 eV between those cases, r²SCAN+rVV10 had the right sign in 3, and was off by 0.45 eV (55%) on average. One reference was measured in supercritical CO₂, and one is our slope through two measured rates. No barrier of a metal precursor, or on a nitride, was checked. As a rough test of energies, one molecule's ligand exchanges in r²SCAN+rVV10 released this share of a whole cycle's measured heat, which includes the film's condensation: 72% for Al₂O₃. These checks, and any counts of repeated searches, are from calculations in our DFT code, another code. On our DFT code's structures for 81 cases, VASP's barriers and energies differed from that code's by a mean 0.016 eV in r²SCAN+rVV10 (1.4% of their mean size), by 0.009 eV or less in HSE06-D3(BJ) and RPBE (under 1%), and by 0.031 eV in rev-vdW-DF2 (3%). In the 38 quickest of 64 cases that were repeated whole, r²SCAN+rVV10's values differed by a median 0.013 eV (1%). But three of those searches ended with another path or site, and had values up to fourfold, or 1.5 eV, apart.", "In 97 random steps of this kind, searched with one potential, a second search with twice the tries found a path more than 0.1 eV lower, or one with no barrier, in 16, where barriers averaged 0.9 eV. Three slower ones hadn't ended, and neither search can find a mechanism that wasn't among its routes.", "In our DFT code, a finer k-mesh moved barriers and reaction energies by under 0.01 eV on average (under 1%), and by 0.17 eV at most.", "Energies are electronic ones, extrapolated to no smearing, with no zero-point, thermal or entropy terms and no spin–orbit coupling. They hold for this slab and coverage, and the slab's size wasn't varied for this case."], "reacting_bonds": {"site_and_mechanism": "at the grafted Si, with the molecule's proton passed on by an NH₂ bonded to one Si", "bonds_to_form": ["Si159–N165", "H166–N142", "H146–H160"], "bonds_to_break": ["N165–H166", "N142–H146", "Si159–H160"]}, "outcome": "Two saddles were found on the path.", "values": [{"quantity": "barrier", "definition": "The energy of saddle 1 less that of the adsorbed complex. It's the path's largest rise from a minimum to a later saddle. The path itself starts 0.29 eV above the latter, and no barrier between those two was calculated.", "eV": {"r²SCAN+rVV10": 1.46, "CCSD(T) on a cluster": 1.58, "HSE06-D3(BJ)": 1.49, "rev-vdW-DF2": 1.41, "RPBE": 1.49, "ωB97M-V on a cluster": 1.55}, "agreement": "The slab's 3 methods with dispersion span 0.08 eV, or 5% of r²SCAN+rVV10's value.", "zero_point_term_to_add_eV": {"r²SCAN+rVV10": 0.03}}, {"quantity": "saddle's energy from the gas", "definition": "The energy of saddle 1 less that of the reactants apart. It's negative where the saddle lies below the gas's level.", "eV": {"r²SCAN+rVV10": 1.02, "CCSD(T) on a cluster": 1.19, "HSE06-D3(BJ)": 1.07, "rev-vdW-DF2": 1.03, "RPBE": 1.45, "ωB97M-V on a cluster": 1.15}, "agreement": "The slab's 3 methods with dispersion agree on the sign, and span 0.05 eV, or 5% of r²SCAN+rVV10's value. RPBE, without dispersion, has the same sign as r²SCAN+rVV10.", "zero_point_term_to_add_eV": {"r²SCAN+rVV10": 0.11}}, {"quantity": "reverse barrier", "definition": "The energy of saddle 1 less that of the path's end. It's the largest such rise on the way back from the path's end.", "eV": {"r²SCAN+rVV10": 1.61, "CCSD(T) on a cluster": 1.76, "HSE06-D3(BJ)": 1.58, "rev-vdW-DF2": 1.59, "RPBE": 1.71, "ωB97M-V on a cluster": 1.7}, "agreement": "The slab's 3 methods with dispersion span 0.03 eV, or 2% of r²SCAN+rVV10's value.", "zero_point_term_to_add_eV": {"r²SCAN+rVV10": 0.23}}, {"quantity": "adsorption energy", "definition": "The energy of the adsorbed complex less that of the reactants apart. It's negative where the gas binds, before it reacts. Only places near the reacting sites were searched.", "eV": {"r²SCAN+rVV10": -0.43, "CCSD(T) on a cluster": -0.39, "HSE06-D3(BJ)": -0.41, "rev-vdW-DF2": -0.38, "RPBE": -0.04, "ωB97M-V on a cluster": -0.4}, "agreement": "The slab's 3 methods with dispersion agree on the sign, and span 0.05 eV, or 12% of r²SCAN+rVV10's value. RPBE, without dispersion, has the same sign as r²SCAN+rVV10.", "zero_point_term_to_add_eV": {"r²SCAN+rVV10": 0.08}}, {"quantity": "reaction energy", "definition": "The energy of the products apart less that of the reactants apart. It's negative where the step releases energy. The surface after was relaxed from this path's end, and may not be in its lowest form.", "eV": {"r²SCAN+rVV10": -0.53, "CCSD(T) on a cluster": -0.5, "HSE06-D3(BJ)": -0.43, "rev-vdW-DF2": -0.49, "RPBE": -0.27, "ωB97M-V on a cluster": -0.49}, "agreement": "The slab's 3 methods with dispersion agree on the sign, and span 0.10 eV, or 19% of r²SCAN+rVV10's value. RPBE, without dispersion, has the same sign as r²SCAN+rVV10.", "zero_point_term_to_add_eV": {"r²SCAN+rVV10": -0.16}}, {"quantity": "reaction energy to the lowest product found", "definition": "The same equation's energy, to the lowest product of a separate search over sites and conformers, which a learned potential proposed and DFT relaxed. No path to that product was calculated. This case's series take this value. Its route or site, before it relaxed: at the grafted Si, with the molecule's hydrogen going straight to the H. In it Si159 is bonded to H161, N134, N165 and N162; N165 is bonded to H167, H168 and Si159.", "eV": {"r²SCAN+rVV10": -0.61, "HSE06-D3(BJ)": -0.51, "rev-vdW-DF2": -0.55, "RPBE": -0.27}, "agreement": "The slab's 3 methods with dispersion agree on the sign, and span 0.10 eV, or 16% of r²SCAN+rVV10's value. RPBE, without dispersion, has the same sign as r²SCAN+rVV10."}, {"quantity": "reaction energy before anything leaves", "definition": "The energy of the path's end less that of the reactants apart.", "eV": {"r²SCAN+rVV10": -0.59, "CCSD(T) on a cluster": -0.56, "HSE06-D3(BJ)": -0.51, "rev-vdW-DF2": -0.56, "RPBE": -0.26, "ωB97M-V on a cluster": -0.55}, "agreement": "The slab's 3 methods with dispersion agree on the sign, and span 0.08 eV, or 14% of r²SCAN+rVV10's value. RPBE, without dispersion, has the same sign as r²SCAN+rVV10.", "zero_point_term_to_add_eV": {"r²SCAN+rVV10": -0.12}}, {"quantity": "desorption energy of what leaves", "definition": "The energy of the products apart less that of the path's end. It includes the surface's relaxation afterwards, and no barrier to it was searched for.", "eV": {"r²SCAN+rVV10": 0.06, "CCSD(T) on a cluster": 0.07, "HSE06-D3(BJ)": 0.08, "rev-vdW-DF2": 0.06, "RPBE": -0.01, "ωB97M-V on a cluster": 0.07}, "agreement": "The slab's 3 methods with dispersion agree on the sign, and span 0.02 eV.", "zero_point_term_to_add_eV": {"r²SCAN+rVV10": -0.04}}], "rate_constants": {"about": "log₁₀ of rates in s⁻¹ over one saddle at one site, by harmonic transition-state theory. Each takes its method's energies, and r²SCAN+rVV10's quantum vibrations of the atoms that the zero-point terms cover, with those under 50 cm⁻¹ raised to that. The spread is that of the methods with dispersion. It isn't the whole error, since tunnelling, other paths, anharmonic motion and the other atoms' entropy are left out. None is given where a barrier is too low for the theory, or from a molecule that the method binds by under 3kT. They haven't been checked against measurements, and aren't rates of growth or etching.", "tables": [{"of": "From the gas over saddle 1. It's for a free site and an ideal gas at 1 Torr, and holds while adsorbed molecules mostly desorb again. None is given where they would mostly fill the site.", "rates": [{"celsius": 100, "log10_per_second": {"r²SCAN+rVV10": -13.3, "CCSD(T) on a cluster": -15.6, "HSE06-D3(BJ)": -14.0, "rev-vdW-DF2": -13.4, "RPBE": -19.1, "ωB97M-V on a cluster": -15.0}, "spread_in_decades": 2.3}, {"celsius": 200, "log10_per_second": {"r²SCAN+rVV10": -10.2, "CCSD(T) on a cluster": -12.0, "HSE06-D3(BJ)": -10.7, "rev-vdW-DF2": -10.3, "RPBE": -14.8, "ωB97M-V on a cluster": -11.5}, "spread_in_decades": 1.8}, {"celsius": 300, "log10_per_second": {"r²SCAN+rVV10": -8.2, "CCSD(T) on a cluster": -9.7, "HSE06-D3(BJ)": -8.6, "rev-vdW-DF2": -8.3, "RPBE": -11.9, "ωB97M-V on a cluster": -9.3}, "spread_in_decades": 1.5}, {"celsius": 400, "log10_per_second": {"r²SCAN+rVV10": -6.7, "CCSD(T) on a cluster": -8.0, "HSE06-D3(BJ)": -7.1, "rev-vdW-DF2": -6.8, "RPBE": -9.9, "ωB97M-V on a cluster": -7.7}, "spread_in_decades": 1.3}]}, {"of": "From the adsorbed complex over saddle 1. The molecule can desorb instead, so this doesn't rank gases by how readily they react.", "rates": [{"celsius": 100, "log10_per_second": {"r²SCAN+rVV10": -8.5, "CCSD(T) on a cluster": -10.2, "HSE06-D3(BJ)": -8.9, "rev-vdW-DF2": -7.9, "RPBE": null, "ωB97M-V on a cluster": -9.7}, "spread_in_decades": 2.3}, {"celsius": 200, "log10_per_second": {"r²SCAN+rVV10": -4.3, "CCSD(T) on a cluster": -5.7, "HSE06-D3(BJ)": -4.7, "rev-vdW-DF2": -3.9, "RPBE": null, "ωB97M-V on a cluster": -5.3}, "spread_in_decades": 1.8}, {"celsius": 300, "log10_per_second": {"r²SCAN+rVV10": -1.7, "CCSD(T) on a cluster": -2.8, "HSE06-D3(BJ)": -2.0, "rev-vdW-DF2": -1.3, "RPBE": null, "ωB97M-V on a cluster": -2.5}, "spread_in_decades": 1.5}, {"celsius": 400, "log10_per_second": {"r²SCAN+rVV10": 0.2, "CCSD(T) on a cluster": -0.8, "HSE06-D3(BJ)": 0.0, "rev-vdW-DF2": 0.5, "RPBE": null, "ωB97M-V on a cluster": -0.5}, "spread_in_decades": 1.3}]}]}, "notes": ["Where two minima follow each other on the path, the saddle between them wasn't located. They can differ in conformation or in bonding.", "HSE06-D3(BJ)'s exact exchange is on VASP's coarser grid (PRECFOCK = Fast). "], "states": {"about": "All of these are r²SCAN+rVV10's, unless a key names another method. An atom's number is its place in the cell, and a bonded neighbour is any atom within about 1.3 times the sum of the covalent radii, which at a saddle can be a mere contact. Energies count from the surface before the step, with any arriving gas far away. An imaginary wavenumber is from DFT's curvature along a direction that the optimiser's model gave, so its size is roughly a lower limit. Stiff vibrations are the harmonic ones above 1300 cm⁻¹, of the atoms around the reacting bonds alone. A slab's gap and edges are those of the whole thin slab at its k-points, surface states and underside included, so they aren't the material's own. Where a molecule has no bound empty level, its LUMO is a state of its box. The dipole is the whole cell's, and is positive where its positive end is on top. Bader's charges are from VASP's smooth valence density, in basins that critic2 found, and in tests lay up to 0.23 e from those of our DFT code (about 6% of Si's, and 10% of H's). ", "in_order": [{"state": "the surface before the step", "is": "a minimum", "lengths_Å": {"H146–H160": 2.29, "N142–H146": 1.01, "Si159–H160": 1.49}, "bonded_neighbours_Å": {"N142": "H148 1.01, H146 1.01, Si89 1.72", "H146": "N142 1.01", "Si159": "H160 1.49, H161 1.49, N134 1.70, N162 1.73", "H160": "Si159 1.49"}, "bader_charges_e": {"N142": -1.67, "H146": 0.44, "Si159": 2.88, "H160": -0.68}, "gap_eV": {"r²SCAN+rVV10": 3.76, "HSE06-D3(BJ)": 4.18}, "band_edges_from_the_vacuum_eV": {"r²SCAN+rVV10": {"highest_filled": -4.29, "lowest_empty": -0.54}, "HSE06-D3(BJ)": {"highest_filled": -4.9, "lowest_empty": -0.73}}, "dipole_e_Å": 0.71}, {"state": "the arriving gas", "is": "a molecule of NH₃", "lengths_Å": {"N165–H166": 1.01}, "stiff_vibrations_per_cm": [1663, 1665, 3449, 3570, 3574], "bonded_neighbours_Å": {"N165": "H167 1.01, H166 1.01, H168 1.01", "H166": "N165 1.01"}, "bader_charges_e": {"N165": -1.23, "H166": 0.41}, "homo_lumo_gap_eV": {"r²SCAN+rVV10": 6.21, "HSE06-D3(BJ)": 6.75}}, {"state": "the adsorbed complex", "is": "a minimum off the path, the lowest that was found with the gas whole, which may lie at another site", "energy_eV": -0.43, "lengths_Å": {"N165–H166": 1.02, "N165–H164": 2.16, "H166–N143": 2.21}, "bonded_neighbours_Å": {"N143": "H149 1.02, H144 1.02, Si90 1.74", "H164": "N162 1.02", "N165": "H167 1.02, H168 1.02, H166 1.02", "H166": "N165 1.02"}, "bader_charges_e": {"N143": -1.65, "H164": 0.5, "N165": -1.29, "H166": 0.44, "sum over the atoms from the gas": -0.01}, "gap_eV": {"r²SCAN+rVV10": 3.81, "HSE06-D3(BJ)": 4.27}, "dipole_e_Å": 0.53}, {"state": "the path's start", "is": "a minimum", "energy_eV": -0.15, "lengths_Å": {"Si159–N165": 4.46, "H166–N142": 2.51, "H146–H160": 2.14, "N165–H166": 1.02, "N142–H146": 1.01, "Si159–H160": 1.49}}, {"state": "saddle 1", "is": "a saddle", "energy_eV": 1.02, "lengths_Å": {"Si159–N165": 1.82, "H166–N142": 1.03, "H146–H160": 1.68, "N165–H166": 2.32, "N142–H146": 1.05, "Si159–H160": 1.62}, "angles_deg": {"H166–N165–Si159": 113, "H160–Si159–N165": 86, "N165–H166–N142": 119, "H146–N142–H166": 103, "N142–H146–H160": 148, "Si159–H160–H146": 127}, "imaginary_wavenumber_per_cm": 249, "bonded_neighbours_Å": {"N142": "H148 1.02, H166 1.03, H146 1.05, Si89 1.85", "H146": "N142 1.05", "Si159": "H161 1.56, H160 1.62, N162 1.74, N134 1.79, N165 1.82", "H160": "Si159 1.62", "N165": "H168 1.02, H167 1.02, Si159 1.82", "H166": "N142 1.03"}, "bader_charges_e": {"N142": -1.56, "H146": 0.52, "Si159": 2.99, "H160": -0.7, "N165": -1.55, "H166": 0.52}, "gap_eV": {"r²SCAN+rVV10": 3.84, "HSE06-D3(BJ)": 4.3}, "dipole_e_Å": 0.17}, {"state": "intermediate 1", "is": "a minimum", "energy_eV": 0.95, "lengths_Å": {"Si159–N165": 1.79, "H166–N142": 1.02, "H146–H160": 1.42, "N165–H166": 3.47, "N142–H146": 1.08, "Si159–H160": 1.63}}, {"state": "intermediate 2", "is": "a minimum", "energy_eV": 0.89, "lengths_Å": {"Si159–N165": 1.74, "H166–N142": 1.03, "H146–H160": 1.39, "N165–H166": 5.16, "N142–H146": 1.09, "Si159–H160": 1.66}}, {"state": "saddle 2", "is": "a saddle", "energy_eV": 0.91, "lengths_Å": {"Si159–N165": 1.74, "H166–N142": 1.02, "H146–H160": 1.11, "N165–H166": 4.96, "N142–H146": 1.21, "Si159–H160": 1.75}, "angles_deg": {"H166–N165–Si159": 70, "H160–Si159–N165": 82, "N165–H166–N142": 61, "H146–N142–H166": 115, "N142–H146–H160": 169, "Si159–H160–H146": 154}, "imaginary_wavenumber_per_cm": 521, "bonded_neighbours_Å": {"N142": "H148 1.02, H166 1.02, H146 1.21, Si89 1.80", "H146": "N142 1.21", "Si159": "H161 1.54, H160 1.75, N165 1.74, N162 1.77, N134 1.77", "H160": "Si159 1.75", "N165": "H167 1.01, H168 1.01, Si159 1.74", "H166": "N142 1.02"}, "bader_charges_e": {"N142": -1.54, "H146": 0.41, "Si159": 2.99, "H160": -0.57, "N165": -1.63, "H166": 0.5}, "gap_eV": {"r²SCAN+rVV10": 3.93, "HSE06-D3(BJ)": 4.43}, "dipole_e_Å": 0.31}, {"state": "the path's end", "is": "a minimum", "energy_eV": -0.59, "lengths_Å": {"Si159–N165": 1.72, "H166–N142": 1.02, "H146–H160": 0.75, "N165–H166": 5.89, "N142–H146": 2.76, "Si159–H160": 4.87}, "bonded_neighbours_Å": {"N142": "H148 1.01, H166 1.02, Si89 1.73", "H146": "H160 0.75", "Si159": "H161 1.49, N134 1.71, N162 1.72, N165 1.72", "H160": "H146 0.75", "N165": "H168 1.01, H167 1.01, Si159 1.72", "H166": "N142 1.02"}, "bader_charges_e": {"N142": -1.65, "H146": 0.01, "Si159": 3.0, "H160": -0.01, "N165": -1.67, "H166": 0.47}, "gap_eV": {"r²SCAN+rVV10": 3.88, "HSE06-D3(BJ)": 4.33}, "dipole_e_Å": 0.6}, {"state": "the surface after the step", "is": "a minimum", "lengths_Å": {"Si159–N165": 1.73, "H166–N142": 1.01, "N165–H166": 5.88}, "bonded_neighbours_Å": {"N142": "H148 1.01, H166 1.01, Si89 1.73", "Si159": "H161 1.49, N134 1.71, N162 1.72, N165 1.73", "N165": "H168 1.01, H167 1.01, Si159 1.73", "H166": "N142 1.01"}, "bader_charges_e": {"N142": -1.65, "Si159": 3.0, "N165": -1.67, "H166": 0.47}, "gap_eV": {"r²SCAN+rVV10": 3.8, "HSE06-D3(BJ)": 4.26}, "band_edges_from_the_vacuum_eV": {"r²SCAN+rVV10": {"highest_filled": -4.4, "lowest_empty": -0.6}, "HSE06-D3(BJ)": {"highest_filled": -5.02, "lowest_empty": -0.75}}, "dipole_e_Å": 0.62}, {"state": "the leaving gas", "is": "a molecule of H₂", "lengths_Å": {"H146–H160": 0.74}, "stiff_vibrations_per_cm": [4382], "bonded_neighbours_Å": {"H146": "H160 0.74", "H160": "H146 0.74"}, "bader_charges_e": {"H146": 0.0, "H160": 0.0}, "homo_lumo_gap_eV": {"r²SCAN+rVV10": 10.86, "HSE06-D3(BJ)": 11.46}}]}, "structures": {"about": "Positions in Å of the reacting groups and the atoms that hold them, with the vacuum along +z. The slab is periodic in its plane, so two bonded atoms may be printed a cell apart. The minima and saddles are r²SCAN+rVV10's.", "the path's start": "Si89 10.48 0.23 13.02; N134 8.59 -2.44 14.44; N142 10.90 1.16 14.41; H146 10.45 0.91 15.28; H148 11.85 1.48 14.53; Si159 8.42 -1.84 16.04; H160 9.36 -0.69 16.19; H161 8.79 -2.93 16.97; N162 6.88 -1.28 16.56; N165 12.44 -0.20 17.06; H166 12.33 -0.10 16.05; H167 13.29 -0.73 17.21; H168 11.67 -0.78 17.37", "saddle 1": "Si89 10.42 0.18 12.90; N134 8.68 -2.34 14.48; N142 10.92 0.91 14.53; H146 10.09 0.79 15.15; H148 11.30 1.85 14.50; Si159 9.13 -1.82 16.14; H160 8.94 -0.24 15.81; H161 9.34 -3.31 16.54; N162 7.91 -1.62 17.37; N165 10.90 -1.44 16.35; H166 11.62 0.27 14.95; H167 11.00 -0.65 16.98; H168 11.38 -2.22 16.79", "saddle 2": "Si89 10.42 0.21 12.92; N134 8.67 -2.40 14.45; N142 10.98 0.92 14.48; H146 10.61 0.03 15.23; H148 10.52 1.79 14.74; Si159 8.88 -1.96 16.15; H160 10.19 -0.87 15.72; H161 7.79 -2.90 16.70; N162 8.07 -0.48 16.67; N165 10.16 -2.80 16.98; H166 11.99 1.08 14.48; H167 11.08 -2.39 17.12; H168 9.93 -3.47 17.70", "the path's end": "Si89 10.47 0.22 13.02; N134 8.56 -2.48 14.41; N142 11.00 0.92 14.51; H146 12.38 -0.16 16.64; H148 10.41 1.64 14.93; Si159 8.48 -2.23 16.10; H160 12.86 -0.38 17.17; H161 7.15 -2.39 16.76; N162 8.90 -0.59 16.39; N165 9.40 -3.54 16.75; H166 11.95 1.26 14.48; H167 10.31 -3.73 16.37; H168 9.37 -3.74 17.74"}, "run_times": ["search for the lowest product with the learned potential PET-MAD and D3(BJ), 3 runs (168 to 192 atoms): 546 to 1,353 s each on 16 vCPUs (AMD EPYC, Intel Xeon).", "first guesses at the step's saddles with the learned potential PET-MAD and D3(BJ), 3 runs (168 to 192 atoms): 768 to 939 s each on 16 vCPUs (AMD EPYC, Intel Xeon).", "relaxations with a learned potential, and not DFT, 4 runs (164 to 176 atoms): 42 to 78 s each on one shared H100.", "checks of the proposed structures with the learned potential PET-MAD and D3(BJ), 4 runs (168 to 192 atoms): 39 to 530 s each on 8 vCPUs (AMD EPYC, Intel Xeon).", "search for the step's paths with the learned potential PET-MAD and D3(BJ) (168 atoms): 5,418 s on 16 vCPUs (AMD EPYC).", "searches for saddles and their ends with a learned potential, and not DFT, 3 runs (168 atoms): 39 to 499 s each on one shared H100.", "single points of a molecule or a capped cluster in HSE06-D3(BJ), ωB97M-V, r²SCAN+rVV10, in a triple-zeta basis, in PySCF, 8 runs (2 to 20 atoms): 7 to 131 s each on 8 vCPUs (AMD EPYC, Intel Xeon).", "CCSD(T) of a molecule or a capped cluster in a triple-zeta basis, with MP2 in a quadruple-zeta one, in PySCF, 8 runs (2 to 20 atoms): 5 to 345 s each on 8 vCPUs (AMD EPYC, Intel Xeon)."]}